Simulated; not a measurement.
{"formula": "La3CoIn", "space_group": "P6_3/mmc", "property": "magnetic ground state among collinear orders", "method": {"name": "r²SCAN", "program": "dft", "known_error": "On metals of V to Ni other than oxides and halides in our tests, it told rightly whether a magnet has a net moment or is an antiferromagnet in 82 of 96, made strong magnets' net moments 14% too large on average, and gave moments to 13 of 22 that have no magnetic order. Its competing phases and elements may have used any of our builds. Put on one zero, their energies agreed within 0.13 meV per atom in nine of ten, but about one magnetic run in fifty ended in another state."}, "notes": ["r²SCAN puts the magnetic metals Cr, Fe and Co too low in energy beside many of their compounds, so one that has been made can seem unstable, most of all where that element is among its competing phases."], "caution": "Some of these results are doubtful; see the notes after them.", "values": {"magnetic_order": "none", "kind_of_order_is_decided_in_this_method": true, "net_moment_μB_per_formula_unit": 0.0}, "structure": {"cell": {"a": 7.614, "c": 5.677}, "sites": [["La", "6h", 0.8217, 0.6434, 0.25], ["Co", "2a", 0, 0, 0], ["In", "2c", "1/3", "2/3", 0.25]], "relaxed_in": "r²SCAN", "starting_structure": "a guess, made by putting other elements into another crystal's structure, and relaxing or resizing it with learned potentials"}, "ground_state": {"method": "r²SCAN", "program": "dft", "energy_above_hull_meV_per_atom": 1}, "notes_on_the_results": {"notes": ["Learned potentials relaxed some other structures of this formula and put them higher, and DFT didn't calculate them, so one may still be lower.", "No lower state came from starting with parallel or opposed spins."]}}